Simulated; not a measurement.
{"series": "Crystals of M(C11H24N3)3 (C11H24N3 is CCN(CC)C(=NC(C)C)[N-]C(C)C)", "what_changes": "the metal M, or the crystal's form", "about": "These values are gathered from the members' own records, and the series may have further members that aren't given here. A pair of members is compared in the methods that have both. The methods disagree on it if two put it in opposite orders, each by more than any stated margin, and it's otherwise too close to tell if one is within that margin. Signs are counted likewise. A percentage is null where the mean size is within the margin. Agreement between methods doesn't show that they're right.", "quantities": [{"quantity": "the static energy of sublimation, in kJ/mol", "methods_and_checks": ["Plane-wave PAW DFT in VASP 6.6.1, at 520 eV, without spin–orbit coupling. rev-vdW-DF2 relaxed the crystal, with its cell and in its starting symmetry unless a mode at Γ proved clearly unstable, and the free molecule. r²SCAN-D4, r²SCAN+rVV10 and, in all but the dearest crystals, PBE0-D4 are single points on those structures. The compound is taken to stay this crystal and to evaporate whole: melting, other crystal forms, the loss of a ligand and decomposition weren't calculated, so a value doesn't show that it can be sublimed. In a check against measurements, rev-vdW-DF2 met our marks for enthalpies and temperatures, but missed our mark for changes between like compounds. They're mostly halides, carbonyls, cyclopentadienyls and β-diketonates, with no amide or alkoxide. Some vibrations, single points and gases' shapes were redone after its first scores. On 69 measured crystals the enthalpy's mean error was 13% in rev-vdW-DF2, 13% in r²SCAN-D4, 19% in r²SCAN+rVV10 and 11% in PBE0-D4, with biases of +8%, +3%, +17% and +3%. Part of that is the measurements', as two of one compound differ by 13% on average, in the 39 that have several. In rev-vdW-DF2 the change between 92 like pairs was off by 14 kJ/mol (81% of its mean size), with the right sign in 40 of the 53 changes of 10 kJ/mol or more. On 29, the kelvins at which a measured pressure is reached were off by 8%, 12%, 8% and 12%, in that order of methods, and the pressures by a mean 1.0, 1.6, 1.0 and 1.7 powers of ten. For the 16 metal-organics, hypothetical packings included, log10 of the calculated pressure over the measured one averaged +1.2, +1.9, +0.1 and +2.4, and 9 M(acac)3's entropies of sublimation were 12 to 20% too high, which r²SCAN+rVV10's high enthalpies offset. Hypothetical packings were off by 24% in 25 enthalpies and 15% in 6 temperatures, in rev-vdW-DF2. The worst temperature, ZrBr4's, was off by -44%."], "members": [{"member": "Al(C11H24N3)3 in C2/c, hypothetical, packed as its analogue in COD 7028602", "rev-vdW-DF2": 161.0, "r²SCAN-D4": 138.3, "r²SCAN+rVV10": 169.1, "PBE0-D4": 126.7}, {"member": "Ga(C11H24N3)3 in C2/c, hypothetical, packed as its analogue in COD 7028602", "rev-vdW-DF2": 160.1, "r²SCAN-D4": 137.4, "r²SCAN+rVV10": 166.0, "PBE0-D4": 129.0}, {"member": "In(C11H24N3)3 in C2/c, COD 7028602", "rev-vdW-DF2": 163.3, "r²SCAN-D4": 142.4, "r²SCAN+rVV10": 171.8, "PBE0-D4": 131.3}], "agreement": {"margin": 2.0, "all methods": {"on_each_member's_sign": {"agree": 3, "disagree": 0}, "on_each_pair's_order": {"agree": 2, "disagree": 1}}, "r²SCAN-D4 against rev-vdW-DF2": {"on_each_member's_sign": {"agree": 3, "disagree": 0}, "on_each_pair's_order": {"agree": 2, "disagree": 0, "too_close_to_tell": 1}, "mean_difference": -22.1, "mean_absolute_difference_as_percent_of_the_mean_size": 13.7, "mean_absolute_difference_in_changes_between_members_as_percent_of_their_mean_size": 56.2}, "r²SCAN+rVV10 against rev-vdW-DF2": {"on_each_member's_sign": {"agree": 3, "disagree": 0}, "on_each_pair's_order": {"agree": 2, "disagree": 0, "too_close_to_tell": 1}, "mean_difference": 7.5, "mean_absolute_difference_as_percent_of_the_mean_size": 4.6, "mean_absolute_difference_in_changes_between_members_as_percent_of_their_mean_size": 81.2}, "PBE0-D4 against rev-vdW-DF2": {"on_each_member's_sign": {"agree": 3, "disagree": 0}, "on_each_pair's_order": {"agree": 2, "disagree": 0, "too_close_to_tell": 1}, "mean_difference": -32.5, "mean_absolute_difference_as_percent_of_the_mean_size": 20.1, "mean_absolute_difference_in_changes_between_members_as_percent_of_their_mean_size": 100.0}}}]}